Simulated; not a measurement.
{"formula": "MgMn2(PO4)2", "space_group": "P-1", "property": "relaxed structure and formation energy", "method": {"name": "r²SCAN+U (U = 1.7 eV on Mn)", "program": "dft", "known_error": "On oxides and halides with a U in our tests, it missed measured formation enthalpies by 0.03 eV per atom and volumes by 1% on average. Its competing phases and elements may have used any of our builds. Put on one zero, their energies agreed within 0.13 meV per atom in nine of ten, but about one magnetic run in fifty ended in another state."}, "notes": ["A learned potential took the relaxation's first steps, and DFT finished it. No distortion of lower symmetry was looked for, except any that an order of spins or orbitals brings, so the crystal may be unstable against one.", "The hull is built from a list of measured and predicted phases of these elements, in the same method. Most of those were relaxed by a learned potential and then loosely by DFT, which in a few left the potential's cell as it was.", "The energies of the metals with a U, and of O₂, F₂ and Cl₂, each have a shift that is fitted to measured formation enthalpies.", "A label such as O1 counts that element's sites, in the structure's order.", "The formation energy is relative to hcp Mg, Mn's fitted energy, black P (measured enthalpies usually start from red P or else from white P, which lies higher) and O₂'s fitted energy.", "The relaxed crystal is itself among the listed phases, one from the Materials Project.", "Its gap is called direct or indirect in the zone of the magnetic cell, which is twice as large as the crystal's primitive cell and folds its bands.", "In our tests on oxides of divalent Mn or Ni, the gap in r²SCAN with a U was mostly too narrow, by up to 1.8 eV.", "r²SCAN+U can choose the wrong magnetic order, or give one to a crystal that really has none."], "structure": {"cell": {"a": 4.767, "b": 5.532, "c": 6.329, "alpha": 89.61, "beta": 83.91, "gamma": 71.16}, "sites": [["Mg", "1a", 0, 0, 0], ["Mn", "2i", 0.2734, 0.408, 0.2976], ["P", "2i", 0.3763, 0.2118, 0.7881], ["O", "2i", 0.1938, 0.2685, 0.0097], ["O", "2i", 0.2223, 0.4193, 0.6342], ["O", "2i", 0.3093, 0.7719, 0.1966], ["O", "2i", 0.3638, 0.9474, 0.7254]], "relaxed_in": "r²SCAN+U (U = 1.7 eV on Mn)", "before_relaxation": {"source": "a calculated one from the Materials Project", "space_group": "P-1", "cell": {"a": 4.827, "b": 5.588, "c": 6.427, "alpha": 89.11, "beta": 84.09, "gamma": 71.01}, "sites": [["Mg", "1a", 0, 0, 0], ["Mn", "2i", 0.2694, 0.4059, 0.2979], ["P", "2i", 0.3779, 0.2129, 0.7881], ["O", "2i", 0.1957, 0.2674, 0.0074], ["O", "2i", 0.2228, 0.4217, 0.6345], ["O", "2i", 0.3094, 0.7697, 0.1961], ["O", "2i", 0.3676, 0.9492, 0.7249]]}}, "values": {"formation_energy_eV_per_atom": -2.57, "energy_above_hull_meV_per_atom": 33, "band_gap_eV": 3.9, "gap_is_direct": true, "least_direct_gap_eV": 3.9, "density_g_per_cm3": 3.43, "volume_Å3_per_atom": 12.08, "magnetic_order": "antiferromagnetic", "kind_of_order_is_decided_in_this_method": true, "net_moment_μB_per_formula_unit": 0.0, "dimensions_of_bonding": 3, "is_polar": false, "nearest_neighbours_Å": {"P–O": 1.54, "Mg–O": 1.99, "Mn–O": 2.1}, "neighbours": {"Mg": "6 O (2 at 1.99, 2 at 2.12 and 2 at 2.27 Å) [MgO₆ octahedron, uneven bonds, angles 69 to 111°]", "Mn": "6 O (5 at 2.10 to 2.24 and 1 at 2.93 Å) [1 more O at 3.20 Å]", "P": "4 O (2 at 1.54 and 2 at 1.55 Å)", "O1 and O3": "1 P at 1.54 to 1.55 Å, 1 Mg at 1.99 to 2.12 Å and 1 Mn at 2.10 to 2.16 Å", "O2": "1 P at 1.55 Å and 3 Mn (1 at 2.12, 1 at 2.24 and 1 at 2.93 Å)", "O4": "1 P at 1.54 Å, 1 Mn at 2.15 Å and 1 Mg at 2.27 Å"}, "shortest_distances_of_other_pairs_Å": {"Mn–P": 3.09, "Mn–Mn": 3.36, "Mg–Mn": 3.58}, "lowest_mixture_of_other_formulas": [{"formula": "Mn3(PO4)2", "space_group": "P2_1/c", "share_of_atoms": 0.667, "formation_energy_eV_per_atom": -2.431, "structure_is_from": "the Materials Project"}, {"formula": "Mg3(PO4)2", "space_group": "P2_1/c", "share_of_atoms": 0.333, "formation_energy_eV_per_atom": -2.946, "structure_is_from": "the Materials Project"}], "energy_above_that_mixture_meV_per_atom": 33}, "notes_on_the_results": {"notes": ["Through its 6 O, Mg shares edges with 2 P, and corners with 6 Mn and 2 P. Through its 6 O, Mn shares edges with 2 Mn and 1 P, and corners with 3 Mg, 2 Mn (Mn–O–Mn 134°) and 4 P. Through its 4 O, P shares edges with 1 Mg and 1 Mn, and corners with 1 Mg and 4 Mn.", "Learned potentials relaxed some other structures of this formula and put them higher, and DFT didn't calculate them, so one may still be lower. Of those with another symmetry than this one, the nearest are in space groups C2, P1 and Amm2, and are estimated to lie about 40, 45 and 45 meV per atom higher.", "Occupations of the d shells' natural orbitals, out of 1 for each spin, with U = 1.7 eV on Mn: Mn, majority 1.00 × 2, 0.99 × 3 and minority 0.09, 0.05, 0.03 × 2, 0.02."]}, "run_times": {"relaxation_and_ground_state": ["The learned potential PET-OMat, first guess at the structure, which DFT may not use (13 atoms): 7 s on 4 vCPUs (AMD EPYC).", "r²SCAN+U single point, 22 runs (spin-polarised): from 6 s (13 atoms, 48 k-points, light settings) to 48 s (26 atoms, 120 k-points) on 4 vCPUs, summing to 6.3 min.", "r²SCAN+U relaxation (13 atoms, 60 k-points, spin-polarised, 6 steps): 18 s on 4 vCPUs (AMD EPYC 9R45).", "r²SCAN+U single point with band energies, 2 runs (26 atoms, 120 k-points, spin-polarised): 23 s (bands at 22 k-points) and 33 s (bands at 145 k-points) on 16 vCPUs.", "r²SCAN+U single point with band energies (26 atoms, 120 k-points, bands at 15 k-points, spin-polarised): 54 s on 4 vCPUs (Intel Xeon 6975P-C).", "Together these used 46 vCPU-minutes."]}}